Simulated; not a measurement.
{"formula": "YPd4Ge", "space_group": "Pmma", "property": "orbital make-up of the electronic states", "method": {"name": "r²SCAN, with Löwdin's projections of the states", "program": "our DFT code", "known_error": "In our tests on 61 crystals, our DFT code and VASP agreed within 0.05 eV on a centre and 1 point on a share nine times in ten, but another choice of orbitals often changes a share by 10 to 60% of itself, and typically moves a centre by 0.1 eV, or by 0.3 for an early metal's d and 0.7 for a metal's p."}, "notes": ["Our DFT code projects the states on free atoms' orbitals, made orthogonal by Löwdin's method, and our own script averages over energy, so counts and shares are approximate.", "A shell's centre is the mean energy of the middle 80% of its filled states, over all its element's atoms, and its marks are the means around their 10% and 90% points. Its count includes its share of the bonds, so a formally empty shell has one too.", "Energies are from the Fermi level, and states are counted down to −12 eV, or −17 for Y 4d, Ge 4s and Ge 4p. A shell may have gaps between its marks, so its centre is a mean and needn't be a level. Weight in a distant band can pull a mark far out, and the centre too.", "Densities of states are of both spins, and are converged to about 5%, except beside narrow peaks and in dips. Those at the Fermi level are averaged over about 0.1 eV, so beside a steep edge they take in its tail.", "The rest of the states lies in shells that aren't named, such as most elements' outer s, or in no orbital, as between the atoms. Most metals' empty p shells aren't projected on, so their neighbours' counts and shares take in part of that weight.", "The d shell of Y is wide enough to take in part of the neighbours' states, so its weight in the filled states and at the Fermi level can be too high."], "structure": {"cell": {"a": 7.647, "b": 3.916, "c": 6.912}, "sites": [["Y", "2e", 0.25, 0, 0.3591], ["Pd", "2a", 0, 0, 0], ["Pd", "2f", 0.25, 0.5, 0.054], ["Pd", "4j", 0.0555, 0.5, 0.6943], ["Ge", "2e", 0.25, 0, 0.782]], "relaxed_in": "r²SCAN", "starting_structure": "a calculated one from the Alexandria database"}, "values": {"filled_shells": {"Y 4d": {"electrons_per_atom": 1.8, "centre_eV": -2.65, "lower_mark_eV": -5.3, "upper_mark_eV": -0.6}, "Pd 4d": {"electrons_per_atom": 9.3, "centre_eV": -3.2, "lower_mark_eV": -5.0, "upper_mark_eV": -1.6}, "Ge 4s": {"electrons_per_atom": 1.4, "centre_eV": -9.33, "lower_mark_eV": -10.8, "upper_mark_eV": -1.6}, "Ge 4p": {"electrons_per_atom": 2.7, "centre_eV": -4.51, "lower_mark_eV": -6.1, "upper_mark_eV": -1.1}}, "states_at_the_fermi_level_per_eV_per_atom": 0.29, "mean_states_per_eV_per_atom_in_ranges_from_the_fermi_level": {"−1.5 to 0 eV": 0.54, "−0.3 to 0 eV": 0.27, "0 to 0.3 eV": 0.36, "0 to 1.5 eV": 0.49}, "shares_at_the_fermi_level_percent": {"Pd 4d": 36, "Ge 4p": 20, "Y 4d": 19, "Ge 4s": 1, "the rest": 23}, "states_at_the_fermi_level_per_eV_per_atom_of_its_element": {"Y 4d": 0.33, "Pd 4d": 0.16, "Ge 4s": 0.02, "Ge 4p": 0.35}}, "ground_state": {"method": "r²SCAN", "program": "our DFT code", "energy_above_hull_meV_per_atom": 100, "magnetic_order": "none"}, "notes_on_the_results": {"notes": ["Within 1.5 eV of the Fermi level the density of states, per eV and atom and averaged over about 0.1 eV, is highest (1.43) at −1.45 eV. Within 1.5 eV of the Fermi level it is lowest (0.25) at −0.30 eV."]}, "run_times": {"this_property": ["Our DFT code, r²SCAN single point with density of states (12 atoms, 225 k-points, 1,530-point k-mesh for the density of states): 69 s on 16 vCPUs (Intel Xeon)."]}}